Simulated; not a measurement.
{"formula": "Ti3NbGa2N2", "space_group": "P3m1", "property": "electric field gradients and quadrupole couplings", "method": {"name": "r²SCAN", "program": "dft", "known_error": "In our tests on 74 crystals, 83 quadrupole couplings of various elements lay typically 10% from the measured ones, and within 25% four times in five, though small ones can be far off."}, "notes": ["The gradients are for atoms at rest. Vzz is the tensor's principal value of largest size. A coupling is the size of eQVzz/h, for the isotope's tabulated quadrupole moment Q (Stone, IAEA, INDC(NDS)-0833, 2021). A site's number counts its element's sites in the structure's order."], "structure": {"cell": {"a": 3.011, "c": 13.424}, "sites": [["Ti", "1a", 0, 0, 0], ["Ti", "1a", 0, 0, 0.3214], ["Ti", "1b", "1/3", "2/3", 0.493], ["Nb", "1b", "1/3", "2/3", 0.8193], ["Ga", "1a", 0, 0, 0.6536], ["Ga", "1b", "1/3", "2/3", 0.1606], ["N", "1c", "2/3", "1/3", 0.4068], ["N", "1c", "2/3", "1/3", 0.9187]], "relaxed_in": "r²SCAN", "starting_structure": "a calculated one from the Open Quantum Materials Database"}, "values": {"sites": {"Ti1": {"Vzz_1e21_V_per_m2": 1.1, "asymmetry": 0.0, "isotope": "49Ti", "quadrupole_coupling_size_MHz": 6.6, "highest_NQR_line_MHz": 1.41}, "Ti2": {"Vzz_1e21_V_per_m2": 0.77, "asymmetry": 0.0, "isotope": "49Ti", "quadrupole_coupling_size_MHz": 4.58, "highest_NQR_line_MHz": 0.982}, "Ti3": {"Vzz_1e21_V_per_m2": 0.99, "asymmetry": 0.0, "isotope": "49Ti", "quadrupole_coupling_size_MHz": 5.93, "highest_NQR_line_MHz": 1.27}, "Nb": {"Vzz_1e21_V_per_m2": 2.78, "asymmetry": 0.0, "isotope": "93Nb", "quadrupole_coupling_size_MHz": 21.5, "highest_NQR_line_MHz": 3.59}, "Ga1": {"Vzz_1e21_V_per_m2": -14.5, "asymmetry": 0.0, "Vzz_axis": "along c", "isotope": "69Ga", "quadrupole_coupling_size_MHz": 59.8, "highest_NQR_line_MHz": 29.9}, "Ga2": {"Vzz_1e21_V_per_m2": -14.4, "asymmetry": 0.0, "Vzz_axis": "along c", "isotope": "69Ga", "quadrupole_coupling_size_MHz": 59.7, "highest_NQR_line_MHz": 29.9}, "N1": {"Vzz_1e21_V_per_m2": 0.13, "asymmetry": 0.0, "isotope": "14N", "quadrupole_coupling_size_MHz": 0.063, "highest_NQR_line_MHz": 0.047}, "N2": {"Vzz_1e21_V_per_m2": 0.16, "asymmetry": 0.0, "isotope": "14N", "quadrupole_coupling_size_MHz": 0.081, "highest_NQR_line_MHz": 0.06}}}, "ground_state": {"method": "r²SCAN", "program": "dft", "energy_above_hull_meV_per_atom": 63, "magnetic_order": "none"}, "notes_on_the_results": {"notes": ["By Löwdin's projections, Ga1's p orbital along the axis of Vzz holds 1.04 electrons, and the two across it 0.65 each on average; Ga2's p orbital along the axis of Vzz holds 1.08 electrons, and the two across it 0.67 each on average. These counts move charge from anions to cations, so they compare only between sites with like neighbours, and to about 0.03 electron. In our tests such counts followed large changes of a gradient, but not always those of about 10%.", "At Ti1, Ti2, Ti3, Nb, N1 and N2, a coarser mesh of k-points may change the gradient by up to a quarter, or by 0.04 × 10²¹ V/m² where it is small."]}, "run_times": {"this_property": ["r²SCAN single point with electric field gradients (8 atoms, 4,374 k-points): 26 s on 16 vCPUs (AMD EPYC).", "r²SCAN single point with electric field gradients (8 atoms, 1,764 k-points): 55 s on 4 vCPUs (AMD EPYC).", "r²SCAN single point (8 atoms, 972 k-points): 27 s on 4 vCPUs (AMD EPYC).", "Together these used 12 vCPU-minutes."]}}